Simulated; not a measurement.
{"formula": "Sr2AlSbS5", "space_group": "Cmc2_1", "property": "Raman spectrum", "method": {"name": "harmonic modes at Γ, from force constants, Born charges and Raman tensors by perturbation theory in r²SCAN, with Placzek's formula for a powder's areas at 532 nm and 300 K, off resonance", "program": "The DFT code, with our own scripts for the modes, their symmetries and their areas", "known_error": "In our tests on 40 insulators, half of 110 measured Raman lines were met within 1.4%, and nine in ten within 7%; none of those crystals had an imaginary mode at Γ."}, "notes": ["Strongest means of largest area. Widths aren't calculated, and a narrow line may stand taller.", "A mode whose frequency is imaginary or zero has no Raman strength.", "Only a few kinds of bond are examined in naming a mode's motion, so it may also stretch others.", "Polar modes are given at their transverse frequencies, with only the Raman area that is scattered within about 15 cm⁻¹ of those. Their longitudinal and oblique waves scatter at other frequencies, and are left out of the lines, the total and the shares.", "A negative frequency is an imaginary one.", "Stability away from Γ wasn't calculated.", "The values leave out spin–orbit coupling.", "The remaining notes are on the crystal's structure and ground state.", "The gap in r²SCAN is typically 20 to 30% too narrow, by our tests."], "caution": "Some of these results are doubtful; see the notes after them.", "structure": {"cell": {"a": 3.947, "b": 17.549, "c": 12.576}, "sites": [["Sr", "4a", 0, 0.1116, 0], ["Sr", "4a", 0, 0.1286, 0.3516], ["Al", "4a", 0, 0.4531, 0.2649], ["Sb", "4a", 0, 0.2018, 0.6432], ["S", "4a", 0, 0.0147, 0.6783], ["S", "4a", 0, 0.2842, 0.9982], ["S", "4a", 0, 0.3272, 0.3044], ["S", "4a", 0, 0.3403, 0.6734], ["S", "4a", 0, 0.4911, 0.9226]], "relaxed_in": "r²SCAN", "starting_structure": "a calculated one from the Alexandria database"}, "values": {"lines_allowed_by_symmetry": 51, "strongest_line_cm-1": null, "strongest_line_percent_of_area": null, "strongest_line_efficiency_1e-9_per_cm_per_sr": null, "total_efficiency_1e-9_per_cm_per_sr": null, "lines": [{"frequency_cm-1": -45, "symmetry": "B1", "area_percent_of_strongest": null, "kinetic_energy_and_motion": "Sb 58%, S 38%"}, {"frequency_cm-1": -27, "symmetry": "A2", "area_percent_of_strongest": null, "kinetic_energy_and_motion": "Sb 90%"}, {"frequency_cm-1": 45, "symmetry": "A1", "area_percent_of_strongest": null, "kinetic_energy_and_motion": "S 53%, Sb 34%"}, {"frequency_cm-1": 62, "symmetry": "A1", "area_percent_of_strongest": null, "kinetic_energy_and_motion": "Sr 78%, S 19%"}, {"frequency_cm-1": 65, "symmetry": "B2", "area_percent_of_strongest": null, "kinetic_energy_and_motion": "Sr 42%, Sb 41%, S 16%"}, {"frequency_cm-1": 74, "symmetry": "A2", "area_percent_of_strongest": null, "kinetic_energy_and_motion": "Sr 78%, S 17%"}, {"frequency_cm-1": 81, "symmetry": "A1", "area_percent_of_strongest": null, "kinetic_energy_and_motion": "Sr 42%, S 31%, Sb 24%"}, {"frequency_cm-1": 82, "symmetry": "B2", "area_percent_of_strongest": null, "kinetic_energy_and_motion": "Sr 51%, S 24%, Sb 23%"}, {"frequency_cm-1": 84, "symmetry": "A2", "area_percent_of_strongest": null, "kinetic_energy_and_motion": "Sr 78%, S 18%"}, {"frequency_cm-1": 84, "symmetry": "B1", "area_percent_of_strongest": null, "kinetic_energy_and_motion": "Sr 46%, S 39%"}, {"frequency_cm-1": 86, "symmetry": "B2", "area_percent_of_strongest": null, "kinetic_energy_and_motion": "Sr 47%, S 41%"}, {"frequency_cm-1": 89, "symmetry": "A2", "area_percent_of_strongest": null, "kinetic_energy_and_motion": "S 79%"}, {"frequency_cm-1": 94, "symmetry": "A1", "area_percent_of_strongest": null, "kinetic_energy_and_motion": "Sr 51%, S 37%"}, {"frequency_cm-1": 100, "symmetry": "A1", "area_percent_of_strongest": null, "kinetic_energy_and_motion": "Sr 36%, S 34%, Sb 27%"}, {"frequency_cm-1": 103, "symmetry": "B1", "area_percent_of_strongest": null, "kinetic_energy_and_motion": "Sr 87%"}, {"frequency_cm-1": 110, "symmetry": "B2", "area_percent_of_strongest": null, "kinetic_energy_and_motion": "Sr 62%, S 18%, Sb 18%"}, {"frequency_cm-1": 111, "symmetry": "B2", "area_percent_of_strongest": null, "kinetic_energy_and_motion": "Sr 58%, S 27%"}, {"frequency_cm-1": 124, "symmetry": "B1", "area_percent_of_strongest": null, "kinetic_energy_and_motion": "S 57%, Al 32%"}, {"frequency_cm-1": 128, "symmetry": "A1", "area_percent_of_strongest": null, "kinetic_energy_and_motion": "Sr 56%, S 34%"}, {"frequency_cm-1": 134, "symmetry": "B2", "area_percent_of_strongest": null, "kinetic_energy_and_motion": "S 53%, Sb 23%, Al 19%"}, {"frequency_cm-1": 139, "symmetry": "A2", "area_percent_of_strongest": null, "kinetic_energy_and_motion": "S 55%, Al 26%, Sr 18%"}, {"frequency_cm-1": 150, "symmetry": "A1", "area_percent_of_strongest": null, "kinetic_energy_and_motion": "Sr 53%, Sb 22%, S 19%"}, {"frequency_cm-1": 150, "symmetry": "B2", "area_percent_of_strongest": null, "kinetic_energy_and_motion": "Sr 62%, S 27%"}, {"frequency_cm-1": 170, "symmetry": "A1", "area_percent_of_strongest": null, "kinetic_energy_and_motion": "S 56%, Sb 23%, Sr 16%"}, {"frequency_cm-1": 174, "symmetry": "B2", "area_percent_of_strongest": null, "kinetic_energy_and_motion": "S 69%"}, {"frequency_cm-1": 186, "symmetry": "A2", "area_percent_of_strongest": null, "kinetic_energy_and_motion": "S 91%"}, {"frequency_cm-1": 186, "symmetry": "B1", "area_percent_of_strongest": null, "kinetic_energy_and_motion": "S 93%"}, {"frequency_cm-1": 187, "symmetry": "A1", "area_percent_of_strongest": null, "kinetic_energy_and_motion": "S 81%"}, {"frequency_cm-1": 190, "symmetry": "B2", "area_percent_of_strongest": null, "kinetic_energy_and_motion": "S 87%"}, {"frequency_cm-1": 192, "symmetry": "A2", "area_percent_of_strongest": null, "kinetic_energy_and_motion": "S 93%"}, {"frequency_cm-1": 196, "symmetry": "A1", "area_percent_of_strongest": null, "kinetic_energy_and_motion": "S 75%"}, {"frequency_cm-1": 199, "symmetry": "B1", "area_percent_of_strongest": null, "kinetic_energy_and_motion": "S 85%"}, {"frequency_cm-1": 204, "symmetry": "B2", "area_percent_of_strongest": null, "kinetic_energy_and_motion": "S 92%"}, {"frequency_cm-1": 210, "symmetry": "A2", "area_percent_of_strongest": null, "kinetic_energy_and_motion": "S 92%"}, {"frequency_cm-1": 212, "symmetry": "B1", "area_percent_of_strongest": null, "kinetic_energy_and_motion": "S 97%"}, {"frequency_cm-1": 222, "symmetry": "A1", "area_percent_of_strongest": null, "kinetic_energy_and_motion": "S 86%"}, {"frequency_cm-1": 224, "symmetry": "B2", "area_percent_of_strongest": null, "kinetic_energy_and_motion": "S 90%"}, {"frequency_cm-1": 245, "symmetry": "A1", "area_percent_of_strongest": null, "kinetic_energy_and_motion": "S 95%"}, {"frequency_cm-1": 253, "symmetry": "B2", "area_percent_of_strongest": null, "kinetic_energy_and_motion": "S 83%"}, {"frequency_cm-1": 253, "symmetry": "A1", "area_percent_of_strongest": null, "kinetic_energy_and_motion": "S 96%"}, {"frequency_cm-1": 269, "symmetry": "B2", "area_percent_of_strongest": null, "kinetic_energy_and_motion": "S 86%"}, {"frequency_cm-1": 311, "symmetry": "B2", "area_percent_of_strongest": null, "kinetic_energy_and_motion": "S 92%"}, {"frequency_cm-1": 312, "symmetry": "A1", "area_percent_of_strongest": null, "kinetic_energy_and_motion": "S 91%"}, {"frequency_cm-1": 321, "symmetry": "A1", "area_percent_of_strongest": null, "kinetic_energy_and_motion": "S 89%"}, {"frequency_cm-1": 324, "symmetry": "B2", "area_percent_of_strongest": null, "kinetic_energy_and_motion": "S 89%"}, {"frequency_cm-1": 357, "symmetry": "A2", "area_percent_of_strongest": null, "kinetic_energy_and_motion": "Al 53%, S 47%; stretches Al–S"}, {"frequency_cm-1": 358, "symmetry": "B1", "area_percent_of_strongest": null, "kinetic_energy_and_motion": "Al 54%, S 46%; stretches Al–S"}, {"frequency_cm-1": 427, "symmetry": "B2", "area_percent_of_strongest": null, "kinetic_energy_and_motion": "Al 64%, S 35%; stretches Al–S"}, {"frequency_cm-1": 436, "symmetry": "A1", "area_percent_of_strongest": null, "kinetic_energy_and_motion": "Al 65%, S 34%; stretches Al–S"}, {"frequency_cm-1": 471, "symmetry": "A1", "area_percent_of_strongest": null, "kinetic_energy_and_motion": "Al 62%, S 38%; stretches Al–S"}, {"frequency_cm-1": 490, "symmetry": "B2", "area_percent_of_strongest": null, "kinetic_energy_and_motion": "Al 61%, S 39%; stretches Al–S"}], "optical_modes_by_where_symmetry_allows_them": {"Raman": "9A2", "Raman and infrared": "17A1 + 8B1 + 17B2"}, "mean_electronic_permittivity": 6.06}, "ground_state": {"method": "r²SCAN", "program": "dft", "energy_above_hull_meV_per_atom": 34, "magnetic_order": "none"}, "notes_on_the_results": {"notes": ["Its lines under 50 cm⁻¹ aren't counted among the strongest, in the shares or in the efficiencies. They lie close to the laser's own line, and their areas go nearly as the inverse square of an unsure frequency. As calculated, and in percent of the strongest line above 50 cm⁻¹, the area is 55 at 45 cm⁻¹.", "By the unsettled areas, the line of largest area above 50 cm⁻¹, at 321 cm⁻¹ and of symmetry A1, has an efficiency of 1216 × 10⁻⁹ per cm and steradian, and 28% of the area of all the transverse lines above 50 cm⁻¹. Together, they have 4362 × 10⁻⁹ per cm and steradian.", "No strongest line or area counts as a value, since the structure is unstable as calculated.", "In the vibration at 321 cm⁻¹, with the largest move of an atom taken as 0.1 Å, the first-order changes of length include +0.01 to +0.04 Å for Al–S (2.21 to 2.32 Å long, and changing most at 2.26), 0.00 to +0.12 Å for Sb–S (2.46 to 2.87 Å long, and changing most at 2.46) and −0.05 to +0.01 Å for Sr–S (3.02 to 3.54 Å long, and changing most at 3.15).", "For the three strongest lines above 50 cm⁻¹ by the unsettled areas, the sites with at least 15% of the kinetic energy are: S4 (58%) in the A1 line at 321 cm⁻¹; S2 (60%) and S3 (24%) in the A1 line at 245 cm⁻¹; Sr1 (32%) and Sb (24%) in the A1 line at 81 cm⁻¹. An element's sites are numbered in the structure's order.", "With a least direct gap of only 2.11 eV in r²SCAN, the Raman strengths are rough, and in our test a gap of 1.2 eV gave ZnO the wrong strongest line. They grow fast as a gap narrows, so any error in the gap shows in them, and a laser of 2.33 eV that is near the real gap, or above it, gives other strengths, by resonance.", "An imaginary frequency means that in r²SCAN the crystal would distort along that vibration. Moving the atoms along the vibration at 45i cm⁻¹ would lower the space group to Cc."]}, "run_times": {"this_property": ["r²SCAN DFPT Γ-point phonons, permittivity and Born charges with their ground state (18 atoms, 40 k-points, further k-points of its own for the field's response): 3.5 min on 16 vCPUs (Intel Xeon).", "r²SCAN DFPT Raman tensors and χ⁽²⁾ with their ground state (18 atoms, 24 k-points, 162-point k-mesh for the density and further k-points of its own for the field's response): 11 min on 16 vCPUs (Intel Xeon).", "Together these used 3.8 vCPU-hours."]}}